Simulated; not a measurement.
{"formula": "C24H32Lu2O22", "space_group": "P-1", "property": "electric field gradients and quadrupole couplings", "method": {"name": "r²SCAN+rVV10", "program": "dft", "known_error": "In our tests on 74 crystals, 83 quadrupole couplings of various elements lay typically 10% from the measured ones, and within 25% four times in five, though small ones can be far off."}, "notes": ["The gradients are for atoms at rest. Vzz is the tensor's principal value of largest size. A coupling is the size of eQVzz/h, for the isotope's tabulated quadrupole moment Q (Stone, IAEA, INDC(NDS)-0833, 2021). A site's number counts its element's sites in the structure's order.", "Spin–orbit coupling is left out, which can move the gradients at and beside Lu. In our tests it moved some heavy elements' by next to nothing, and Bi's in Bi₂Se₃ by over half.", "Our tests had no ²H. Where water or a CH₃, NH₃ or NH₄ group turns, a measured coupling is an average, and can be far smaller.", "The remaining notes are on the crystal's structure and ground state.", "The gap in r²SCAN+rVV10 is typically 20 to 30% too narrow, by our tests."], "caution": "Some of these results are doubtful; see the notes after them.", "values": {"sites": {"Lu": {"Vzz_1e21_V_per_m2": 4.65, "asymmetry": 0.84, "isotope": "175Lu", "quadrupole_coupling_size_MHz": 393, "highest_NQR_line_MHz": 77.8}, "H1": {"Vzz_1e21_V_per_m2": 3.38, "asymmetry": 0.12, "isotope": "2H", "quadrupole_coupling_size_MHz": 0.234, "highest_NQR_line_MHz": 0.183}, "H2": {"Vzz_1e21_V_per_m2": 3.7, "asymmetry": 0.1, "isotope": "2H", "quadrupole_coupling_size_MHz": 0.255, "highest_NQR_line_MHz": 0.198}, "H3": {"Vzz_1e21_V_per_m2": 3.45, "asymmetry": 0.12, "isotope": "2H", "quadrupole_coupling_size_MHz": 0.238, "highest_NQR_line_MHz": 0.186}, "H4": {"Vzz_1e21_V_per_m2": 3.29, "asymmetry": 0.12, "isotope": "2H", "quadrupole_coupling_size_MHz": 0.227, "highest_NQR_line_MHz": 0.177}, "H5": {"Vzz_1e21_V_per_m2": 3.23, "asymmetry": 0.15, "isotope": "2H", "quadrupole_coupling_size_MHz": 0.223, "highest_NQR_line_MHz": 0.175}, "H6": {"Vzz_1e21_V_per_m2": 3.61, "asymmetry": 0.11, "isotope": "2H", "quadrupole_coupling_size_MHz": 0.25, "highest_NQR_line_MHz": 0.194}, "H7": {"Vzz_1e21_V_per_m2": 3.22, "asymmetry": 0.16, "isotope": "2H", "quadrupole_coupling_size_MHz": 0.222, "highest_NQR_line_MHz": 0.176}, "H8": {"Vzz_1e21_V_per_m2": 2.81, "asymmetry": 0.06, "isotope": "2H", "quadrupole_coupling_size_MHz": 0.194, "highest_NQR_line_MHz": 0.149}, "H9": {"Vzz_1e21_V_per_m2": 2.88, "asymmetry": 0.05, "isotope": "2H", "quadrupole_coupling_size_MHz": 0.199, "highest_NQR_line_MHz": 0.152}, "H10": {"Vzz_1e21_V_per_m2": 2.86, "asymmetry": 0.05, "isotope": "2H", "quadrupole_coupling_size_MHz": 0.197, "highest_NQR_line_MHz": 0.15}, "H11": {"Vzz_1e21_V_per_m2": 2.85, "asymmetry": 0.04, "isotope": "2H", "quadrupole_coupling_size_MHz": 0.197, "highest_NQR_line_MHz": 0.149}, "H12": {"Vzz_1e21_V_per_m2": 3.61, "asymmetry": 0.13, "isotope": "2H", "quadrupole_coupling_size_MHz": 0.249, "highest_NQR_line_MHz": 0.195}, "H13": {"Vzz_1e21_V_per_m2": 2.88, "asymmetry": 0.05, "isotope": "2H", "quadrupole_coupling_size_MHz": 0.199, "highest_NQR_line_MHz": 0.152}, "H14": {"Vzz_1e21_V_per_m2": 2.85, "asymmetry": 0.05, "isotope": "2H", "quadrupole_coupling_size_MHz": 0.197, "highest_NQR_line_MHz": 0.15}, "H15": {"Vzz_1e21_V_per_m2": 3.49, "asymmetry": 0.13, "isotope": "2H", "quadrupole_coupling_size_MHz": 0.241, "highest_NQR_line_MHz": 0.188}, "H16": {"Vzz_1e21_V_per_m2": 3.0, "asymmetry": 0.16, "isotope": "2H", "quadrupole_coupling_size_MHz": 0.207, "highest_NQR_line_MHz": 0.164}, "C1": {"Vzz_1e21_V_per_m2": 3.66, "asymmetry": 0.15}, "C2": {"Vzz_1e21_V_per_m2": 3.37, "asymmetry": 0.11}, "C3": {"Vzz_1e21_V_per_m2": 3.9, "asymmetry": 0.45}, "C4": {"Vzz_1e21_V_per_m2": 2.61, "asymmetry": 0.55}, "C5": {"Vzz_1e21_V_per_m2": 3.85, "asymmetry": 0.42}, "C6": {"Vzz_1e21_V_per_m2": 2.5, "asymmetry": 0.57}, "C7": {"Vzz_1e21_V_per_m2": 3.26, "asymmetry": 0.06}, "C8": {"Vzz_1e21_V_per_m2": 3.2, "asymmetry": 0.09}, "C9": {"Vzz_1e21_V_per_m2": 3.24, "asymmetry": 0.09}, "C10": {"Vzz_1e21_V_per_m2": 3.31, "asymmetry": 0.08}, "C11": {"Vzz_1e21_V_per_m2": 3.82, "asymmetry": 0.43}, "C12": {"Vzz_1e21_V_per_m2": 2.68, "asymmetry": 0.43}, "O1": {"Vzz_1e21_V_per_m2": -12.9, "asymmetry": 0.78, "Vzz_axis": "at 85° to the line to its nearest atom, an H", "isotope": "17O", "quadrupole_coupling_size_MHz": 8.0, "highest_NQR_line_MHz": 2.19}, "O2": {"Vzz_1e21_V_per_m2": -13.9, "asymmetry": 0.69, "Vzz_axis": "at 87° to the line to its nearest atom, an H", "isotope": "17O", "quadrupole_coupling_size_MHz": 8.62, "highest_NQR_line_MHz": 2.4}, "O3": {"Vzz_1e21_V_per_m2": -13.0, "asymmetry": 0.8, "Vzz_axis": "at 88° to the line to its nearest atom, an H", "isotope": "17O", "quadrupole_coupling_size_MHz": 8.03, "highest_NQR_line_MHz": 2.2}, "O4": {"Vzz_1e21_V_per_m2": -14.1, "asymmetry": 0.68, "Vzz_axis": "at 89° to the line to its nearest atom, an H", "isotope": "17O", "quadrupole_coupling_size_MHz": 8.72, "highest_NQR_line_MHz": 2.43}, "O5": {"Vzz_1e21_V_per_m2": -13.6, "asymmetry": 0.66, "Vzz_axis": "at 89° to its shortest bond (to C)", "isotope": "17O", "quadrupole_coupling_size_MHz": 8.41, "highest_NQR_line_MHz": 2.36}, "O6": {"Vzz_1e21_V_per_m2": -10.9, "asymmetry": 0.82, "Vzz_axis": "at 86° to its shortest bond (to C)", "isotope": "17O", "quadrupole_coupling_size_MHz": 6.74, "highest_NQR_line_MHz": 1.84}, "O7": {"Vzz_1e21_V_per_m2": -12.8, "asymmetry": 0.58, "Vzz_axis": "at 88° to its shortest bond (to C)", "isotope": "17O", "quadrupole_coupling_size_MHz": 7.9, "highest_NQR_line_MHz": 2.24}, "O8": {"Vzz_1e21_V_per_m2": -11.5, "asymmetry": 0.67, "Vzz_axis": "at 87° to its shortest bond (to C)", "isotope": "17O", "quadrupole_coupling_size_MHz": 7.12, "highest_NQR_line_MHz": 1.99}, "O9": {"Vzz_1e21_V_per_m2": -12.2, "asymmetry": 0.71, "Vzz_axis": "at 89° to its shortest bond (to C)", "isotope": "17O", "quadrupole_coupling_size_MHz": 7.52, "highest_NQR_line_MHz": 2.09}, "O10": {"Vzz_1e21_V_per_m2": -13.2, "asymmetry": 0.55, "Vzz_axis": "at 86° to its shortest bond (to C)", "isotope": "17O", "quadrupole_coupling_size_MHz": 8.15, "highest_NQR_line_MHz": 2.32}, "O11": {"Vzz_1e21_V_per_m2": -12.9, "asymmetry": 0.74, "Vzz_axis": "at 89° to the line to its nearest atom, an H", "isotope": "17O", "quadrupole_coupling_size_MHz": 8.0, "highest_NQR_line_MHz": 2.21}}}, "structure": {"cell": {"a": 7.407, "b": 9.782, "c": 10.398, "alpha": 88.56, "beta": 81.03, "gamma": 85.46}, "sites": [["Lu", "2i", 0.2194, 0.2599, 0.0446], ["H", "2i", 0.0573, 0.136, 0.7854], ["H", "2i", 0.0404, 0.0927, 0.2439], ["H", "2i", 0.1164, 0.6542, 0.0755], ["H", "2i", 0.1246, 0.8202, 0.7984], ["H", "2i", 0.1437, 0.5895, 0.938], ["H", "2i", 0.1348, 0.8218, 0.2457], ["H", "2i", 0.1491, 0.975, 0.0766], ["H", "2i", 0.1745, 0.2788, 0.3661], ["H", "2i", 0.1917, 0.2081, 0.5945], ["H", "2i", 0.2314, 0.8793, 0.6015], ["H", "2i", 0.2395, 0.9818, 0.3803], ["H", "2i", 0.2495, -0.0215, 0.9311], ["H", "2i", 0.2942, 0.6848, 0.4497], ["H", "2i", 0.3036, 0.6159, 0.6811], ["H", "2i", 0.4023, 0.6955, 0.093], ["H", "2i", 0.4019, 0.7719, 0.9543], ["C", "2i", 0.2047, 0.3513, 0.435], ["C", "2i", 0.2124, 0.3126, 0.5629], ["C", "2i", 0.2261, 0.525, 0.2549], ["C", "2i", 0.2339, 0.4857, 0.3939], ["C", "2i", 0.2492, 0.3626, 0.7895], ["C", "2i", 0.2467, 0.4077, 0.6523], ["C", "2i", 0.2697, 0.5811, 0.4829], ["C", "2i", 0.2755, 0.5427, 0.6116], ["C", "2i", 0.3484, 0.9327, 0.5571], ["C", "2i", 0.3531, 0.9892, 0.4333], ["C", "2i", 0.4941, 0.8797, 0.7564], ["C", "2i", 0.4955, 0.9431, 0.6244], ["O", "2i", 0.0025, 0.185, 0.2164], ["O", "2i", 0.073, 0.6634, 0.9911], ["O", "2i", 0.057, 0.9028, 0.2268], ["O", "2i", 0.191, 0.0362, 0.0033], ["O", "2i", 0.2113, 0.4323, 0.1758], ["O", "2i", 0.2296, 0.2369, 0.8205], ["O", "2i", 0.233, 0.6496, 0.2202], ["O", "2i", 0.2683, 0.4455, 0.8768], ["O", "2i", 0.3419, 0.8475, 0.8202], ["O", "2i", 0.3563, 0.1393, 0.2015], ["O", "2i", 0.4775, 0.7415, 0.0217]], "relaxed_in": "r²SCAN+rVV10", "starting_structure": "a measured one from the Crystallography Open Database"}, "ground_state": {"method": "r²SCAN+rVV10", "program": "dft", "energy_above_hull_meV_per_atom": 105, "magnetic_order": "none"}, "notes_on_the_results": {"notes": ["By Löwdin's projections, O2's p orbital along the axis of Vzz holds 1.93 electrons, and the two across it 1.57 each on average; O4's p orbital along the axis of Vzz holds 1.93 electrons, and the two across it 1.57 each on average; O5's p orbital along the axis of Vzz holds 1.83 electrons, and the two across it 1.51 each on average. These counts move charge from anions to cations, so they compare only between sites with like neighbours, and to about 0.03 electron. In our tests such counts followed large changes of a gradient, but not always those of about 10%.", "Where the asymmetry is near 1, Vzz's sign and axis say little.", "The remaining notes are on the crystal's structure and ground state.", "Its volume ends 5% smaller than in the measured structure from which it began. The calculation leaves out thermal and zero-point expansion."]}, "run_times": {"this_property": ["r²SCAN+rVV10 single point with electric field gradients (80 atoms, 60 k-points): 41 s on 16 vCPUs (AMD EPYC).", "r²SCAN+rVV10 single point (80 atoms, 60 k-points): 67 s on 16 vCPUs (AMD EPYC).", "Together these used 29 vCPU-minutes."]}}